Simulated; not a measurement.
{"formula": "CrN", "space_group": "Fm-3m", "property": "the elastic constants, and the bulk, shear and Young's moduli, in a hybrid", "method": {"name": "small strains in a hybrid, starting from the crystal as relaxed in PBE0", "program": "dft", "run_in": "PBE0", "as_run": ["The DFT code strained the relaxed crystal in PBE0. Its stresses aren't corrected for its coarse k-mesh, since r²SCAN may not hold this insulator's state."], "in_general": "The crystal is strained slightly along each independent direction, in the hybrid that relaxed it and its own magnetic order. Each cell's atoms are relaxed on a coarse k-mesh, and r²SCAN's change of stress on a fine one corrects for that, except in a magnetic or correlated insulator, or where a strain nearly closes r²SCAN's gap. The moduli are Hill's means at 0 K. The DFT code relaxes the crystal and each strained cell's atoms, and gives the stresses. Our own scripts combine them and fit the constants."}, "notes": ["The DFT code strained the relaxed crystal in PBE0. Its stresses aren't corrected for its coarse k-mesh, since r²SCAN may not hold this insulator's state."], "values": {"bulk_modulus_in_GPa": 278, "shear_modulus_in_GPa": 211, "Young's_modulus_in_GPa": 506}, "structure": {"cell": {"a": 4.141}, "sites": [["Cr", "4a", 0, 0, 0], ["N", "4b", 0.5, 0.5, 0.5]], "relaxed_in": "PBE0", "starting_structure": "a measured one from the Crystallography Open Database"}, "notes_on_the_results": {"notes": ["Elastic constants in GPa (atoms relaxed under strains of about 1%, averaged over magnetic domains): C₁₁ = 638, C₁₂ = 97.1, C₄₄ = 179.", "A polycrystal, by Hill's mean: bulk modulus 278 GPa, shear modulus 211 GPa, Young's modulus 506 GPa, Poisson's ratio 0.20."]}, "run_times": {"this_calculation": ["PBE0 relaxation in a fixed cell for the elastic constants, 7 runs (8 atoms, 108 k-points, spin-polarised): from 1.7 min (3 steps) to 5.0 min (6 steps) on 16 vCPUs, summing to 22 min."]}}